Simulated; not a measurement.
{"formula": "W2Al", "space_group": "P-3m1", "property": "plasma frequency and Fermi velocity", "method": {"name": "r²SCAN", "program": "The DFT code and BoltzTraP2 26.3.1", "known_error": "In our tests on 28 metals, its plasma frequencies missed the measured ones by 13% in the median and were mostly too high, most of all in the magnets Fe and FeSn, at 1.7 and 2.6 times the measured."}, "notes": ["BoltzTraP2 interpolated the bands from 1201 irreducible k-points. The sums over the Fermi surface are at 300 K, without spin–orbit coupling. The plasma frequency is Drude's, unscreened. All electrons are taken to have one mean free path λ, which isn't calculated. Correlations that make electrons heavier are left out."], "structure": {"cell": {"a": 4.438, "c": 2.724}, "sites": [["W", "2d", "1/3", "2/3", 0.3669], ["Al", "1a", 0, 0, 0]], "relaxed_in": "r²SCAN", "starting_structure": "a calculated one from the Alexandria database"}, "values": {"plasma_frequency_eV": 6.1, "rms_fermi_velocity_1e5_m_per_s": 6.72, "resistivity_times_mean_free_path_1e-16_ohm_m2": 9.53, "lowest_plasma_frequency_eV": 5.4, "highest_plasma_frequency_eV": 6.43, "resistivity_times_mean_free_path_along_best_axis_1e-16_ohm_m2": 8.73, "resistivity_times_mean_free_path_along_worst_axis_1e-16_ohm_m2": 11.7}, "ground_state": {"method": "r²SCAN", "program": "dft", "energy_above_hull_meV_per_atom": 74, "magnetic_order": "none"}, "notes_on_the_results": {"notes": ["The plasma frequency is 6.43 eV in the ab plane and 5.40 along c, with a root mean square of 6.10. On their own k-mesh, these sums have 0.49 states per eV and atom at the Fermi level.", "The resistivity times λ is 8.73 × 10⁻¹⁶ Ω m² in the ab plane and 11.7 along c, with a harmonic mean of 9.53."]}, "run_times": {"this_property": ["r²SCAN single point with band energies, 5 runs (3 atoms, 1,050 k-points): from 6 s (bands at 192 k-points) to 17 s (bands at 1,201 k-points) on 4 vCPUs (Intel Xeon), summing to 51 s.", "BoltzTraP2, band interpolation and Boltzmann transport, 3 runs (3 atoms, 3 bands): from 6 s (192 irreducible k-points) to 11 s (1,201 irreducible k-points) on 4 vCPUs (AMD EPYC), summing to 23 s.", "Together these used 4.9 vCPU-minutes."]}}